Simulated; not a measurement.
{"formula": "SrAgVO4", "space_group": "P2_1/m", "property": "lattice thermal conductivity", "of": {"temperature_K": 300}, "method": {"name": "harmonic phonons by finite displacements in r²SCAN", "program": "Our DFT code for the forces and phonopy 4.13 for the interpolation, with our own scripts for the force constants and sums", "known_error": "In our tests of r²SCAN, 11 of 136 crystals with a measured structure had an imaginary mode, and in 7 crystals whose lowest mode was at 20i to 73i cm⁻¹, VASP's lay within 9 cm⁻¹ of it."}, "notes": ["Wavevectors q are in the reciprocal axes of the conventional cell.", "The remaining notes are on the crystal's structure and ground state.", "r²SCAN puts Cu's and Ag's filled d levels too high, so such a compound's gap is typically 0.8 to 1.5 eV too narrow, and can close."], "caution": "Some of these results are doubtful; see the notes after them.", "values": {"conductivity_W_per_m_K": null}, "structure": {"cell": {"a": 5.577, "b": 5.825, "c": 7.035, "beta": 113.17}, "sites": [["Ag", "2e", 0.0953, 0.25, 0.4869], ["Sr", "2e", 0.2945, 0.25, 0.0609], ["V", "2e", 0.7223, 0.25, 0.6839], ["O", "2e", 0.4956, 0.25, 0.7967], ["O", "2e", 0.6076, 0.25, 0.4219], ["O", "4f", 0.0729, 0.5194, 0.2211]], "relaxed_in": "r²SCAN", "starting_structure": "a calculated one from the Alexandria database"}, "ground_state": {"method": "r²SCAN", "program": "our DFT code", "energy_above_hull_meV_per_atom": 66, "magnetic_order": "none"}, "notes_on_the_results": {"notes": ["No conductivity was calculated, since the Boltzmann equation needs every phonon to be real.", "There are imaginary modes at 3 of the 8 wavevectors that were calculated. The lowest calculated mode is 39i cm⁻¹ at q = (1/2, 0, 0). It has 56% of its kinetic energy on Sr and 41% on O, and moves the atoms mostly along b. O moves furthest. So the crystal would distort at 0 K, unless zero-point motion prevents it. Heat can make such a structure stable, which harmonic phonons can't show."]}, "run_times": {"this_property": ["Our DFT code, r²SCAN single point, 27 runs (14 atoms, 96 k-points): 13 to 41 s each on 4 vCPUs (AMD EPYC), summing to 13 min.", "Our DFT code, r²SCAN single point, 83 runs (28 atoms, 48 k-points): 12 to 30 s each on 16 vCPUs, summing to 28 min.", "Our DFT code, r²SCAN DFPT permittivity and Born charges with their ground state (14 atoms, 72 k-points, further k-points of its own for the field's response): 14 s on 16 vCPUs (Intel Xeon).", "phonopy, phonon spectrum and thermal properties from given force constants (14 atoms): 9 s on 4 vCPUs (Intel Xeon).", "phonopy, phonon density of states from given force constants (14 atoms): 4 s on 4 vCPUs (Intel Xeon).", "Together these used 8.5 vCPU-hours."]}}